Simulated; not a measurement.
{"formula": "LiCdPSe4", "space_group": "I-4", "property": "effective masses", "method": {"name": "r²SCAN+rVV10 without spin–orbit coupling or phonons, as the bare bands' conductivity masses, averaged over each edge's carriers at 300 K", "program": "The DFT code and BoltzTraP2 26.3.1", "known_error": "In our tests against HSE06 with spin–orbit coupling, r²SCAN's mean masses were 8% off for the electrons of 12 semiconductors and 13% off for the holes of nine, which were mostly too light."}, "notes": ["A carrier's mass is the harmonic mean over directions.", "The distance to the next band is the least at one k-point, among the states within 0.1 eV of the edge.", "Coordinates of k are in the reciprocal axes of the conventional cell.", "The remaining notes are on the crystal's structure and ground state.", "The gap in r²SCAN+rVV10 is typically 20 to 30% too narrow, by our tests."], "structure": {"cell": {"a": 6.206, "c": 9.603}, "sites": [["Li", "2a", 0, 0, 0], ["Cd", "2b", 0, 0, 0.5], ["P", "2c", 0, 0.5, 0.25], ["Se", "8g", 0.2127, 0.2708, 0.1394]], "relaxed_in": "r²SCAN+rVV10", "starting_structure": "a calculated one from the Open Quantum Materials Database"}, "values": {"electron_mass_mₑ": 1.2, "electron_masses_by_direction_mₑ": {"in the ab plane": 1.4, "along c": 0.88}, "electron_density_of_states_mass_mₑ": 1.1, "effective_density_of_conduction_states_at_300_K_per_cm3": 3.1e+19, "conduction_bottom_at": "zone-boundary point k = (0, 0, 1)", "distance_to_the_next_conduction_band_eV": 1.39, "hole_mass_mₑ": 0.92, "hole_masses_by_direction_mₑ": {"in the ab plane": 0.89, "along c": 0.99}, "hole_density_of_states_mass_mₑ": 1.4, "effective_density_of_valence_states_at_300_K_per_cm3": 4e+19, "valence_top_at": "zone-boundary point k = (0.5, 0.5, 0)", "distance_to_the_next_valence_band_eV": 0.49}, "ground_state": {"method": "r²SCAN+rVV10", "program": "dft", "energy_above_hull_meV_per_atom": 49, "magnetic_order": "none"}, "run_times": {"this_property": ["r²SCAN+rVV10 single point with band energies (7 atoms, 4×4×4 k-mesh, bands at 48 k-points): 20 s on 4 vCPUs (Intel Xeon).", "r²SCAN+rVV10 single point with band energies, 4 runs (7 atoms, 4×4×4 k-mesh): from 15 s (bands at 284 k-points) to 34 s (bands at 320 k-points) on 16 vCPUs (Intel Xeon), summing to 88 s.", "BoltzTraP2, band interpolation and Boltzmann transport (7 atoms, 3 bands, 557 irreducible k-points): 5 s on 4 vCPUs (AMD EPYC).", "Together these used 25 vCPU-minutes."]}}